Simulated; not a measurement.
{"formula": "MnIr3Al4", "space_group": "Pmmm", "property": "magnetocrystalline anisotropy and orbital moments", "method": {"name": "r²SCAN with spin–orbit coupling, in the projected form, by second variation, summed by tetrahedra", "program": "dft", "known_error": "On 20 ferromagnetic metals in our tests, given their measured structures and orders, it had the measured easy direction for 16 and the anisotropy constant within a factor of two for 10, but another order can reverse its sign. r²SCAN has no unique form for spins that can tilt. On 60 random magnets with small cells, in the DFT code but with smearing, older PAW data and coarser k-meshes, the spin–orbit part in its multicollinear form, which we trust less, differed from the projected form's by a median of 21%, and had the other sign for 6. In the projected form, second variation came within 10% of self-consistent runs for 56 of the 58 of those that had both."}, "notes": ["The anisotropy field is 2K/M, the magnetic hardness is √(K/μ₀M²), and the bound on the energy product is for a coercivity as large as that field.", "With so heavy an element, second variation can be a third off a self-consistent result.", "The anisotropy is for 0 K, and includes the dipolar energy. We haven't tested the orbital moments against measurements.", "An element's sites are numbered as they come in the structure.", "The remaining notes are on the crystal's structure and ground state.", "r²SCAN can give a metal moments that are too large, or that the real one lacks, and can choose the wrong order."], "structure": {"cell": {"a": 2.989, "b": 4.235, "c": 8.507}, "sites": [["Mn", "1a", 0, 0, 0], ["Ir", "1c", 0, 0, 0.5], ["Ir", "2r", 0, 0.5, 0.2488], ["Al", "1f", 0.5, 0.5, 0], ["Al", "1h", 0.5, 0.5, 0.5], ["Al", "2s", 0.5, 0, 0.2508]], "relaxed_in": "r²SCAN", "starting_structure": "a calculated one from the Alexandria database"}, "values": {"anisotropy_constant_MJ_per_m3": 2.9, "anisotropy_energy_meV_per_magnetic_atom": 2.0, "easy_axis": "c", "hard_axis": "b", "direction_is_clear_of_the_k_point_error": true, "anisotropy_field_T": 23, "magnetic_hardness_parameter": 6.12, "bound_on_the_energy_product_kJ_per_m3": 19, "spin_magnetisation_T": 0.31, "orbital_moments_μB": {"spins along c": {"Mn": 0.028, "Ir1": 0.005, "Ir2": 0.003, "Al1": 0.001, "Al3": 0.004}, "spins along a": {"Mn": 0.018, "Ir1": -0.005, "Ir2": 0.008, "Al1": 0.005, "Al3": 0.001}}}, "ground_state": {"method": "r²SCAN", "program": "dft", "energy_above_hull_meV_per_atom": 59, "magnetic_order": "ferromagnetic"}, "notes_on_the_results": {"notes": ["Spin–orbit coupling is added to the collinear state by second variation. In r²SCAN the spin moments within atomic spheres are Mn 3.14, Ir2 −0.06, Al1 −0.05 μB.", "The easiest direction is c. Spins along a cost 1.95 meV per magnetic atom more, and along b, the hardest, 2.52. The barrier between the first two is K = 2.90 MJ/m³, to within about 0.19 from the k-points and how they are summed.", "In meV per magnetic atom, the energy along a less that along c is made of +1.93 from spin–orbit coupling in second variation with smearing, +0.08 from removing the smearing and −0.06 from the dipolar fields between the atoms (without a sample's shape). Half the change in each element's spin–orbit energy is Mn −0.20, Ir +1.97, Al −0.02. That splits what two elements cause together equally between them, and would add up to the first part if second order were exact.", "Orbital moments are means over a site's atoms, projected on orthogonalised (Löwdin) atomic orbitals, in second variation, and positive where parallel to the atom's spin.", "The dipolar part is summed over the spin density of the run without spin–orbit coupling. It leaves out each atom's field on itself, taking an atom to be all the points that lie nearest to it.", "In its projected form, r²SCAN sees the spin density only along the direction that is being tested, so a tilt of the spins away from that direction has no exchange field.", "The finest k-mesh has 13,230 points. The directions' energies are summed on it by tetrahedra, which have no smearing but converge more slowly with the k-mesh. The density, the spin and orbital moments and the elements' shares have a Gaussian smearing of 0.1 eV. The PAW data and the cutoff, of 627 eV, are the defaults of the DFT code."]}, "run_times": {"this_property": ["r²SCAN single point (8 atoms, 490 k-points, spin-polarised): 47 s on 4 vCPUs (Intel Xeon).", "NumPy and SciPy, dipolar sum over the spin density: 7 s on 4 vCPUs (Intel Xeon).", "r²SCAN single point with force-theorem magnetic anisotropy, continued from the converged state, 2 runs (8 atoms, 490 k-points, spin-polarised): 9.7 min (3,920-point k-mesh for the non-self-consistent bands) and 18 min (13,230-point k-mesh for the non-self-consistent bands) on 4 vCPUs (Intel Xeon).", "Together these used 1.9 vCPU-hours."]}}